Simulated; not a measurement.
{"formula": "Na3PdIn3O8", "space_group": "R-3m", "property": "effective masses", "method": {"name": "r²SCAN without spin–orbit coupling or phonons, as the bare bands' conductivity masses, averaged over each edge's carriers at 300 K", "program": "The DFT code and BoltzTraP2 26.3.1", "known_error": "We have no test on the edges of a gap that may lie between d levels, whose masses depend strongly on the functional."}, "notes": ["A carrier's mass is the harmonic mean over directions.", "The distance to the next band is the least at one k-point, among the states within 0.1 eV of the edge.", "Spin–orbit coupling on its heavy atoms can change the masses markedly.", "Values are capped at 50 mₑ. A heavier mass is only rough, and the interpolation's noise can make it far too light.", "Coordinates of k are in the reciprocal axes of the conventional cell.", "The remaining notes are on the crystal's structure and ground state.", "The gap of an oxide of Zn, Cd, In or tetravalent Sn in r²SCAN is often half the real one."], "values": {"electron_mass_mₑ": 1.0, "electron_masses_by_direction_mₑ": {"in the ab plane": 0.87, "along c": 1.5}, "electron_density_of_states_mass_mₑ": 2.1, "effective_density_of_conduction_states_at_300_K_per_cm3": 7.7e+19, "conduction_bottom_at": "zone-boundary point k = (0, 0.5, 1)", "distance_to_the_next_conduction_band_eV": 0.67, "hole_mass_mₑ": 2.3, "hole_masses_by_direction_mₑ": {"in the ab plane": 1.5, "along c": "over 50"}, "hole_density_of_states_mass_mₑ": 7.0, "effective_density_of_valence_states_at_300_K_per_cm3": 4.6e+20, "valence_top_at": "Γ", "distance_to_the_next_valence_band_eV": 0.0}, "structure": {"cell": {"a": 6.4, "c": 16.287}, "sites": [["Na", "9d", 0.5, 0, 0.5], ["Pd", "3a", 0, 0, 0], ["In", "9e", 0.5, 0, 0], ["O", "6c", 0, 0, 0.2624], ["O", "18h", 0.1547, 0.8453, 0.0668]], "relaxed_in": "r²SCAN", "starting_structure": "a calculated one from the Alexandria database"}, "ground_state": {"method": "r²SCAN", "program": "dft", "energy_above_hull_meV_per_atom": 0, "magnetic_order": "none"}, "notes_on_the_results": {"notes": ["Holes, whose edge lies at Γ: 1.53 mₑ in the ab plane and 180 along c, with a harmonic mean of 2.28. Their density-of-states mass, with all bands and valleys, is 6.96 mₑ. Two bands meet at the edge, to within 5 meV."]}, "run_times": {"this_property": ["r²SCAN single point with band energies (15 atoms, 4×4×4 k-mesh, bands at 40 k-points): 14 s on 4 vCPUs (Intel Xeon).", "r²SCAN single point with band energies, 4 runs (15 atoms, 4×4×4 k-mesh): from 8 s (bands at 220 k-points) to 10 s (bands at 320 k-points) on 16 vCPUs, summing to 37 s.", "BoltzTraP2, band interpolation and Boltzmann transport (15 atoms, 4 bands, 464 irreducible k-points): 5 s on 4 vCPUs (AMD EPYC).", "Together these used 11 vCPU-minutes."]}}